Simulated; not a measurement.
{"formula": "K2Ge3Cl8", "space_group": "C2/m", "property": "orbital make-up of the electronic states", "method": {"name": "r²SCAN+rVV10, with Löwdin's projections of the states", "program": "our DFT code", "known_error": "In our tests on 61 crystals, our DFT code and VASP agreed within 0.05 eV on a centre and 1 point on a share nine times in ten, but another choice of orbitals often changes a share by 10 to 60% of itself, and typically moves a centre by 0.1 eV, or by 0.3 for an early metal's d and 0.7 for a metal's p."}, "notes": ["Our DFT code projects the states on free atoms' orbitals, made orthogonal by Löwdin's method, and our own script averages over energy, so counts and shares are approximate.", "A shell's centre is the mean energy of the middle 80% of its filled states, over all its element's atoms, and its marks are the means around their 10% and 90% points. Its count includes its share of the bonds, so a formally empty shell has one too.", "Energies are from the valence-band top, and states are counted down to −17 eV. A shell may have gaps between its marks, so its centre is a mean and needn't be a level. Weight in a distant band can pull a mark far out, and the centre too.", "The shares of the highest filled and the lowest empty state are means over any states that are degenerate with them. Those within 0.3 eV can differ, since a flatter band nearby can outweigh that state.", "The rest of the states lies in shells that aren't named, such as most elements' outer s, or in no orbital, as between the atoms. Most metals' empty p shells aren't projected on, so their neighbours' counts and shares take in part of that weight.", "The remaining notes are on the crystal's structure and ground state.", "The gap of a halide in r²SCAN+rVV10 is typically 25 to 35% too narrow, by our tests."], "structure": {"cell": {"a": 14.886, "b": 7.66, "c": 6.876, "beta": 107.78}, "sites": [["K", "4i", 0.262, 0, 0.8218], ["Ge", "2a", 0, 0, 0], ["Ge", "4h", 0, 0.2567, 0.5], ["Cl", "4i", 0.1172, 0, 0.3836], ["Cl", "4i", 0.3957, 0, 0.5557], ["Cl", "8j", 0.1043, 0.2414, 0.8891]], "relaxed_in": "r²SCAN+rVV10", "starting_structure": "a calculated one from the Alexandria database"}, "values": {"filled_shells": {"K 3p": {"electrons_per_atom": 6.0, "centre_eV": -12.28, "lower_mark_eV": -12.3, "upper_mark_eV": -12.2}, "Ge 4s": {"electrons_per_atom": 2.0, "centre_eV": -5.5, "lower_mark_eV": -8.9, "upper_mark_eV": -0.1}, "Ge 4p": {"electrons_per_atom": 1.5, "centre_eV": null, "lower_mark_eV": null, "upper_mark_eV": -2.6}, "Cl 3p": {"electrons_per_atom": 5.5, "centre_eV": -2.39, "lower_mark_eV": -4.2, "upper_mark_eV": -1.0}}, "shares_within_0.3_eV_of_the_valence_band_top_percent": {"Cl 3p": 70, "Ge 4s": 28, "Ge 4p": 1, "the rest": 2}, "shares_within_0.3_eV_of_the_conduction_band_bottom_percent": {"Ge 4p": 74, "Cl 3p": 9, "the rest": 17}, "shares_of_the_highest_filled_state_percent": {"Cl 3p": 71, "Ge 4s": 27, "Ge 4p": 1, "the rest": 1}, "shares_of_the_lowest_empty_state_percent": {"Ge 4p": 72, "Cl 3p": 7, "the rest": 21}}, "ground_state": {"method": "r²SCAN+rVV10", "program": "our DFT code", "energy_above_hull_meV_per_atom": 81, "magnetic_order": "none"}, "notes_on_the_results": {"notes": ["Part of Ge 4p lies far down, among the s bands, which pull its lower mark down to −14.7 eV, and can pull its centre too, which comes out at −4.91 eV, so neither is given as a value.", "The highest energy at which K 3p holds most of the states is −12.19 eV, and the next band begins 4.50 eV above that."]}, "run_times": {"this_property": ["Our DFT code, r²SCAN+rVV10 single point with density of states (13 atoms, 4×4×4 k-mesh, 9×9×9 k-mesh for the density of states): 51 s on 16 vCPUs (Intel Xeon)."]}}